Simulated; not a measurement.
{"material": "amorphous SiO₂/largely crystalline HfO₂ with an oxide layer of 75% Pm and 25% Lu", "family": "dipole layers between amorphous silica and largely crystalline hafnia", "design": {"dopant": "Pm", "codopant": "Lu", "share": 25}, "added_cations_1e14_per_cm2": {"Lu": 1.81, "Pm": 5.44}, "method": "Learned potentials made this structure. NEP89 quenched the two films, and PET-MAD relaxed them, and then, with every mass set to 25 u, melted the middle of the stack at 5000 K, held it at 3200 K for 4.5 ps, cooled it to 1400 K in 9 ps and then to 100 K, and relaxed it. r²SCAN in our DFT code at 500 eV (PAW, Γ point, dipole correction) then relaxed it for up to 12 steps, towards 0.12 eV/Å. Atoms tagged 0 stayed where the potentials put them, and those tagged 2 moved as one body. The undoped stacks' and crystalline oxides' values were calculated beforehand in our DFT code, with the same PAW files. A threshold shift is the vacuum step of a blank, which is the same stack with a layer of HfO₂, less this stack's. The learned potential is poor for open 4f shells, so it melted La in place of Pm, and only the DFT relaxation tells the two apart. There Pm is trivalent, with its 4f electrons held in the core, so their levels are left out of the gap.", "check_against_measurements": "This method missed its check: for six elements, differences between mean shifts were 0.32 V off, where 0.25 was allowed and predicting no change gives 0.44. That supports a large change's direction, and not its size. The other quantities are unchecked. No measured shift was compared for Lu. No measured shift was compared for Pm.", "limits": "There is no silicon channel, gate metal or fixed charge, and the layer was put at the interface by hand. The potentials have no explicit long-range electrostatics. PET-MAD's energies favour large dipoles more than r²SCAN's do, so it probably exaggerates differences between layers. The slab's free faces can set its gap. The melt's height is fixed by an assumed volume for each oxide, which the added thickness mostly repeats.", "note": "This is one small glass. Its step scatters from glass to glass by 0.6 to 1.2 V, depending on the layer, so only the mean of many is a prediction. A state's shares are as our DFT code divides it among the atoms, and another division would give other shares.", "caution": "Some of these results are doubtful; see the notes after them.", "zero_of_the_shifts": "The blank only adds HfO₂ to HfO₂, which should shift nothing, yet its vacuum step lies 0.26 ± 0.05 V from that of the stack with no layer, for an unknown cause. So the zero of these shifts is unsure by about that much, and those from the blank were mostly more negative than the measured ones.", "threshold_shift_of_all_cells_V": {"mean": -0.465, "standard_error": 0.071, "cells": 128, "mean_from_the_stack_with_no_layer": -0.201}, "r2SCAN": {"vacuum_step_hafnia_less_silica_eV": -1.78, "slab_gap_eV": 3.934, "highest_filled_state_shares": {"O": 0.91, "Si": 0.03, "Hf": 0.0, "Pm": 0.0, "Lu": 0.06}, "lowest_empty_state_shares": {"O": 0.39, "Si": 0.0, "Hf": 0.61, "Pm": 0.0, "Lu": 0.0}, "threshold_shift_V": 0.135, "largest_force_left_eV_per_angstrom": 0.075, "dopants": {"Lu": {"effective_coordination_number": 5.94, "oxygen_bond_angstrom": 2.24, "share_of_its_oxygens_on_Si": 0.69, "share_of_its_oxygens_on_Hf": 0.46}, "Pm": {"effective_coordination_number": 4.81, "oxygen_bond_angstrom": 2.337, "share_of_its_oxygens_on_Si": 0.64, "share_of_its_oxygens_on_Hf": 0.45}}, "Si_O_Si_bridges": 38, "oxygens_on_one_Si": 20, "O_O_bonds": 0}, "structure_from_the_learned_potentials": {"cell_angstrom": [10.5, 10.5, 29.0], "elements": "O Si Si O O Si Si O O Si O O Si O O O O O Si O O O O O O O O O Si O O Si O O O Si Si O O O Si O O O Si O O Si O O Si Si Si O Si O O O O Si O O Si Si Si O Si Si O O O O O O Hf O Hf Hf O O O O Hf Hf O Hf O O O O O O Hf Hf O O Hf Hf O O Hf O O Hf Hf O O O O Hf Hf O O Hf O O Hf O O O O O Hf O O Hf O Hf O Hf O O O O Hf O O O Hf O O O O Hf Pm O Pm Lu O Pm Pm O O O Lu Pm O O O Pm O O O O", "tags": "01110100000101101000111101010101000000001111011110100011100101011101100111221122212122111222121122112212222111121121112212121211122222121122112111111111111111111111", "positions_angstrom": [[0.079, 10.281, 7.655], [8.346, 0.263, 18.679], [7.333, 6.434, 10.082], [0.611, 3.481, 9.755], [1.404, 2.57, 7.451], [7.034, 3.672, 9.013], [5.028, 10.358, 7.019], [2.867, 2.865, 5.341], [10.083, 4.404, 7.675], [9.795, 4.608, 6.063], [2.537, 8.238, 8.423], [8.378, 3.1, 9.729], [1.362, 2.436, 5.83], [9.064, 8.8, 12.087], [4.788, 9.449, 11.14], [9.0, 10.304, 5.496], [8.915, 6.814, 10.38], [5.268, 10.115, 8.598], [1.043, 3.939, 8.251], [8.203, 4.44, 5.712], [8.75, 9.279, 9.45], [6.742, 6.05, 11.592], [9.811, 2.625, 11.899], [0.53, 8.43, 10.244], [4.459, 1.349, 6.716], [3.814, 0.256, 13.3], [0.972, 0.906, 5.439], [6.361, 7.619, 9.666], [0.024, 10.211, 6.018], [3.989, 5.705, 9.633], [4.045, 9.175, 6.486], [4.593, 2.883, 10.98], [6.815, 3.069, 7.495], [0.403, 8.743, 5.496], [2.076, 5.134, 7.856], [9.358, 0.05, 8.707], [3.682, 5.298, 8.078], [0.218, 3.483, 5.303], [10.279, 6.094, 5.613], [7.656, 1.917, 5.376], [6.065, 6.563, 16.211], [3.235, 6.036, 12.059], [10.456, 5.052, 13.126], [4.27, 1.385, 10.4], [0.621, 7.326, 6.236], [3.114, 3.695, 10.783], [9.899, 2.245, 17.812], [5.324, 0.173, 10.127], [6.768, 0.594, 10.669], [2.228, 7.192, 6.026], [4.776, 9.603, 12.821], [4.264, 2.882, 6.187], [7.805, 0.562, 6.241], [8.265, 0.832, 7.786], [9.815, 2.635, 10.271], [5.724, 3.431, 9.917], [7.288, 5.265, 8.953], [6.435, 10.212, 6.237], [4.238, 3.925, 7.444], [2.786, 5.292, 10.739], [4.31, 6.599, 7.325], [1.533, 6.133, 10.048], [3.308, 7.849, 7.035], [9.756, 3.619, 13.273], [1.223, 7.501, 9.12], [9.9, 1.044, 9.897], [7.058, 3.302, 5.924], [9.436, 8.344, 10.596], [4.453, 8.057, 13.181], [5.545, 3.432, 5.308], [0.199, 7.421, 7.821], [6.288, 9.808, 13.399], [4.298, 7.248, 20.036], [6.492, 5.804, 14.844], [4.162, 3.737, 22.171], [0.28, 3.739, 23.646], [5.677, 8.772, 19.679], [3.141, 7.343, 17.825], [5.577, 5.492, 21.689], [3.048, 5.486, 21.883], [2.722, 0.235, 23.694], [3.859, 5.447, 18.192], [6.826, 1.986, 23.272], [0.361, 5.515, 19.58], [8.299, 5.487, 21.884], [6.826, 8.985, 23.272], [4.699, 2.076, 17.996], [3.967, 0.262, 16.238], [6.981, 7.912, 16.456], [7.971, 7.235, 23.696], [5.531, 3.74, 23.644], [5.575, 1.989, 21.686], [3.348, 0.241, 18.204], [1.577, 8.984, 23.273], [8.176, 3.945, 13.509], [3.71, 3.691, 15.78], [1.576, 5.485, 23.274], [4.163, 7.237, 22.173], [9.702, 7.285, 20.068], [9.739, 3.661, 20.04], [1.576, 1.986, 23.272], [0.281, 0.239, 23.645], [7.432, 9.484, 19.059], [9.414, 3.736, 22.172], [9.413, 7.238, 22.172], [0.28, 7.241, 23.648], [0.326, 1.99, 21.688], [4.681, 0.273, 19.945], [1.743, 0.294, 19.709], [9.192, 1.635, 15.847], [5.477, 5.52, 19.477], [3.049, 8.986, 21.884], [2.014, 9.19, 17.8], [8.42, 3.671, 18.276], [7.972, 0.235, 23.694], [1.604, 3.953, 19.01], [0.704, 2.077, 19.335], [4.381, 3.722, 20.064], [2.721, 7.233, 23.696], [3.048, 1.988, 21.883], [9.651, 0.223, 19.719], [8.298, 8.987, 21.884], [0.46, 8.614, 16.012], [2.722, 3.736, 23.697], [4.578, 8.949, 18.029], [9.412, 0.237, 22.171], [1.961, 8.899, 14.672], [5.73, 2.217, 19.672], [8.236, 0.212, 17.06], [4.162, 0.237, 22.171], [5.53, 0.241, 23.644], [0.328, 5.491, 21.689], [8.299, 1.988, 21.882], [5.53, 7.24, 23.647], [0.646, 8.949, 19.46], [0.327, 8.99, 21.688], [6.801, 7.086, 19.685], [4.493, 7.038, 16.127], [6.827, 5.485, 23.273], [5.577, 8.99, 21.689], [1.756, 6.908, 16.478], [6.851, 3.971, 19.524], [7.972, 3.735, 23.696], [3.314, 3.537, 17.647], [6.12, 3.47, 14.535], [9.646, 7.572, 15.065], [6.173, 10.029, 15.811], [8.313, 7.329, 18.2], [5.126, 3.01, 12.485], [8.117, 0.449, 12.396], [2.282, 0.796, 14.812], [9.428, 5.436, 18.12], [7.632, 1.194, 14.629], [9.971, 8.674, 17.873], [4.968, 7.199, 11.19], [8.53, 6.459, 13.432], [10.331, 2.595, 14.416], [0.085, 0.118, 15.641], [2.094, 1.83, 17.698], [2.826, 6.791, 14.346], [6.457, 5.663, 17.537], [7.868, 3.182, 16.449], [7.573, 1.649, 19.064], [1.651, 7.098, 19.316]]}, "structure_after_r2SCAN": {"cell_angstrom": [10.5, 10.5, 29.0], "elements": "O Si Si O O Si Si O O Si O O Si O O O O O Si O O O O O O O O O Si O O Si O O O Si Si O O O Si O O O Si O O Si O O Si Si Si O Si O O O O Si O O Si Si Si O Si Si O O O O O O Hf O Hf Hf O O O O Hf Hf O Hf O O O O O O Hf Hf O O Hf Hf O O Hf O O Hf Hf O O O O Hf Hf O O Hf O O Hf O O O O O Hf O O Hf O Hf O Hf O O O O Hf O O O Hf O O O O Hf Pm O Pm Lu O Pm Pm O O O Lu Pm O O O Pm O O O O", "tags": "01110100000101101000111101010101000000001111011110100011100101011101100111221122212122111222121122112212222111121121112212121211122222121122112111111111111111111111", "positions_angstrom": [[0.079, 10.281, 7.655], [8.207, 0.376, 18.418], [7.319, 6.462, 10.034], [0.601, 3.473, 9.752], [1.404, 2.57, 7.451], [7.034, 3.697, 8.998], [5.028, 10.358, 7.019], [2.867, 2.865, 5.341], [10.083, 4.404, 7.675], [9.795, 4.608, 6.063], [2.537, 8.238, 8.423], [8.373, 3.121, 9.71], [1.362, 2.436, 5.83], [8.979, 8.832, 12.052], [4.754, 9.512, 11.043], [9.0, 10.304, 5.496], [8.901, 6.826, 10.38], [5.268, 10.115, 8.598], [1.043, 3.939, 8.251], [8.203, 4.44, 5.712], [8.742, 9.267, 9.417], [6.726, 6.099, 11.546], [9.752, 2.635, 11.889], [0.518, 8.439, 10.257], [4.459, 1.349, 6.716], [3.513, 0.364, 12.993], [0.972, 0.906, 5.439], [6.361, 7.656, 9.621], [0.024, 10.211, 6.018], [3.978, 5.727, 9.63], [4.045, 9.175, 6.486], [4.586, 2.918, 10.939], [6.815, 3.069, 7.495], [0.403, 8.743, 5.496], [2.076, 5.134, 7.856], [9.358, 0.05, 8.707], [3.682, 5.298, 8.078], [0.218, 3.483, 5.303], [10.279, 6.094, 5.613], [7.656, 1.917, 5.376], [5.904, 6.753, 15.871], [3.23, 6.044, 12.051], [10.462, 5.159, 12.944], [4.25, 1.448, 10.311], [0.621, 7.326, 6.236], [3.1, 3.716, 10.769], [9.77, 2.365, 17.533], [5.31, 0.241, 10.075], [6.753, 0.672, 10.591], [2.228, 7.192, 6.026], [4.576, 9.744, 12.691], [4.264, 2.882, 6.187], [7.805, 0.562, 6.241], [8.265, 0.832, 7.786], [9.795, 2.636, 10.26], [5.714, 3.49, 9.889], [7.291, 5.29, 8.915], [6.435, 10.212, 6.237], [4.238, 3.925, 7.444], [2.774, 5.307, 10.729], [4.31, 6.599, 7.325], [1.523, 6.149, 10.042], [3.308, 7.849, 7.035], [9.777, 3.728, 13.185], [1.216, 7.516, 9.119], [9.88, 1.039, 9.906], [7.058, 3.302, 5.924], [9.416, 8.359, 10.58], [4.29, 8.196, 13.065], [5.545, 3.432, 5.308], [0.199, 7.421, 7.821], [6.064, 10.009, 13.32], [4.161, 7.378, 19.722], [6.412, 5.983, 14.537], [4.032, 3.862, 21.852], [0.15, 3.865, 23.327], [5.533, 8.898, 19.363], [3.0, 7.464, 17.512], [5.448, 5.617, 21.369], [2.918, 5.612, 21.564], [2.592, 0.361, 23.375], [3.703, 5.576, 17.897], [6.696, 2.111, 22.953], [0.226, 5.65, 19.26], [8.169, 5.612, 21.564], [6.697, 9.11, 22.953], [4.588, 2.131, 17.684], [3.809, 0.352, 15.912], [6.742, 8.141, 16.145], [7.842, 7.36, 23.376], [5.401, 3.865, 23.324], [5.445, 2.115, 21.367], [3.206, 0.356, 17.88], [1.447, 9.11, 22.954], [8.216, 4.095, 13.469], [3.856, 3.833, 15.544], [1.447, 5.611, 22.955], [4.034, 7.362, 21.854], [9.561, 7.409, 19.752], [9.612, 3.794, 19.739], [1.447, 2.111, 22.952], [0.151, 0.365, 23.326], [7.307, 9.588, 18.782], [9.284, 3.862, 21.852], [9.283, 7.364, 21.853], [0.15, 7.366, 23.329], [0.196, 2.116, 21.369], [4.531, 0.385, 19.645], [1.611, 0.437, 19.383], [9.097, 1.753, 15.61], [5.342, 5.658, 19.138], [2.919, 9.111, 21.564], [1.862, 9.308, 17.486], [8.294, 3.796, 18.002], [7.842, 0.361, 23.375], [1.472, 4.087, 18.699], [0.594, 2.227, 19.025], [4.238, 3.83, 19.724], [2.592, 7.359, 23.377], [2.918, 2.114, 21.563], [9.514, 0.337, 19.442], [8.169, 9.112, 21.564], [0.27, 8.678, 15.738], [2.593, 3.861, 23.378], [4.436, 9.075, 17.712], [9.282, 0.363, 21.851], [1.714, 8.998, 14.341], [5.593, 2.327, 19.361], [8.075, 0.358, 16.802], [4.032, 0.363, 21.852], [5.4, 0.366, 23.325], [0.198, 5.616, 21.37], [8.169, 2.113, 21.563], [5.4, 7.365, 23.328], [0.505, 9.077, 19.151], [0.197, 9.115, 21.368], [6.661, 7.211, 19.362], [4.305, 7.122, 15.796], [6.697, 5.611, 22.954], [5.447, 9.115, 21.37], [1.592, 7.02, 16.181], [6.69, 4.095, 19.179], [7.843, 3.861, 23.377], [3.245, 3.639, 17.34], [6.098, 3.656, 14.383], [9.385, 7.614, 14.953], [6.052, 10.251, 15.614], [8.154, 7.461, 17.846], [5.134, 3.026, 12.432], [7.991, 0.423, 12.329], [2.067, 0.81, 14.569], [9.282, 5.562, 17.815], [7.548, 1.347, 14.383], [9.809, 8.832, 17.588], [4.949, 7.26, 11.148], [8.49, 6.453, 13.254], [10.401, 2.762, 14.353], [-0.096, 0.199, 15.344], [1.974, 1.972, 17.349], [2.684, 6.976, 14.117], [6.3, 5.862, 17.202], [7.69, 3.278, 16.216], [7.449, 1.76, 18.827], [1.51, 7.224, 19.003]]}, "notes_on_the_results": {"known_limit": "Where our DFT code holds a lanthanide's 4f shell in the core, it uses pslibrary's PAW files with an added f projector. That projector was set by agreement with VASP, so a repeat in VASP isn't wholly independent. "}, "run_times": ["melt and quench of 2 cells with the learned potential PET-MAD, 64 runs (164 atoms): 3,929 to 6,379 s each on 4 vCPUs (AMD EPYC).", "r²SCAN relaxation in our DFT code, 128 runs (164 atoms): 197 to 1,053 s each on 16 vCPUs (AMD EPYC, Intel Xeon).", "HSE06 single point in our DFT code, 4 runs (164 atoms): 778 to 956 s each on 16 vCPUs (AMD EPYC, Intel Xeon)."]}